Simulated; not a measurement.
{"formula": "Ba3MgTa2O9", "space_group": "P-3m1", "property": "relaxed structure and ground state", "method": {"name": "rVV10", "program": "VASP 6.6.1", "in_general": "The crystal is relaxed with density functional theory in VASP, a plane-wave PAW code, using rVV10, a nonlocal van der Waals functional, with spin. DFT starts from a learned potential's guess (PET-MAD or PET-OMat) where that lies near the starting structure, and from the starting structure too where the guess goes far. A few collinear magnetic orders are tried wherever a moment survives, and the relaxation keeps the starting symmetry unless such an order lowers it. All this is at 0 K, for perfectly ordered crystals, without zero-point energy, spin–orbit coupling or a Hubbard U. VASP gives the energies, forces and stresses, and our own optimiser moves the atoms and the cell, with the stress corrected for the finite cutoff."}, "structure": {"cell": {"a": 5.836, "c": 7.172}, "sites": [["Ba", "1a", 0, 0, 0], ["Ba", "2d", "1/3", "2/3", 0.3367], ["Mg", "1b", 0, 0, 0.5], ["Ta", "2d", "1/3", "2/3", 0.8229], ["O", "3e", 0.5, 0, 0], ["O", "6i", 0.1712, 0.8288, 0.6745]], "relaxed_in": "rVV10", "starting_structure": "a measured one from the Crystallography Open Database", "before_relaxation": {"space_group": "P-3m1", "cell": {"a": 5.774, "c": 7.094}, "sites": [["Ba", "1a", 0, 0, 0], ["Ba", "2d", "1/3", "2/3", 0.335], ["Mg", "1b", 0, 0, 0.5], ["Ta", "2d", "1/3", "2/3", 0.8224], ["O", "3e", 0.5, 0, 0], ["O", "6i", 0.1708, 0.8292, 0.6748]]}}, "values": {"volume_Å3_per_atom": 14.1, "density_g_per_cm3": 7.39, "formation_energy_eV_per_atom": -3.255, "band_gap_eV": 3.3, "least_direct_gap_eV": 3.49, "magnetic_order": "none"}, "measured": ["Measured at an unlisted temperature: a = 5.774 Å and c = 7.094 Å (Lufaso, Chemistry of Materials, 2004; COD 4000400). The relaxed volume is 3.3% larger. In the measured cell, the relaxed fractional coordinates put every atom within 0.02 Å of its measured place."], "notes_on_the_results": {"notes": ["Relaxed Ba₃MgTa₂O₉: space group P-3m1, 15 atoms in the primitive cell, 14.10 Å³ per atom, 7.39 g/cm³", "Neighbours: Ba1 has 12 O (6 at 2.91 and 6 at 2.92 Å) [BaO₁₂ cuboctahedron]. Ba2 has 12 O (9 at 2.92 and 3 at 2.94 Å) [BaO₁₂ cuboctahedron]. Mg has 6 O at 2.14 Å [MgO₆ octahedron]. Ta has 6 O (3 at 1.95 and 3 at 2.11 Å) [TaO₆ octahedron]. O1 has 2 Ta at 2.11 Å (180° apart) and 4 Ba (2 at 2.92 and 2 at 2.94 Å). O2 has 1 Ta at 1.95 Å, 1 Mg at 2.14 Å and 4 Ba (1 at 2.91 and 3 at 2.92 Å). The shortest Ba–Ta distance is 3.49 Å and Ba–Mg 3.57 Å.", "Formation energy: −3.255 eV per atom, from bcc Ba (space group Im-3m), hcp Mg (space group P6_3/mmc), bcc Ta (space group Im-3m) and O₂ molecules.", "Magnetism: no moments survive from a start with parallel spins.", "Band gap (rVV10): 3.30 eV, indirect, from A to Γ. The least direct gap is 3.49 eV, at Γ."]}, "run_times": {"this_calculation": ["VASP, rVV10 single point, 2 runs (15 atoms): 45 s (18 k-points, spin-polarised, light settings) and 99 s (5×5×5 k-mesh) on 32 vCPUs.", "The learned potential PET-OMat, finite-difference Hessian to precondition DFT's relaxation (15 atoms): 12 s on 4 vCPUs (AMD EPYC).", "VASP, rVV10 relaxation (15 atoms, 18 k-points, 3 steps): 96 s on 32 vCPUs (AMD EPYC).", "VASP, rVV10 single point with band energies (15 atoms, 4×4×4 k-mesh, bands at 46 k-points): 1.8 min on 32 vCPUs (AMD EPYC).", "Together these used 3.1 vCPU-hours."]}}